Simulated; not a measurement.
{"formula": "YNi2Ga3", "space_group": "Cmcm", "property": "Bader charges", "method": {"name": "r²SCAN, with Bader's analysis of the density", "program": "our DFT code", "known_error": "In our tests on over 100 crystals, our DFT code's and VASP's mean charges of an element differed by 0.01 e in the median, and by about 0.3 e at most, in perchlorates, where our DFT code's match a calculation with all the electrons."}, "notes": ["Sites are numbered by element in the order of the structure's list, and are given only where an element's atoms differ by 0.05 e or more.", "A Bader charge is not an oxidation state: in a salt it's usually smaller, and in an alloy it also counts how the atoms share the space.", "Our own script averages the atoms' charges, and gives any maximum of the density on a bond between two like atoms of a non-metal or metalloid to those atoms.", "Electrons between the atoms, as in an electride, count as an atom's unless the density has a maximum there."], "values": {"mean_charges_e": {"Y": 1.63, "Ni": -0.55, "Ga": -0.18}, "charges_of_unlike_sites_e": {"Ga1": -0.08, "Ga2": -0.23}, "mean_basin_volumes_Å3": {"Y": 16.5, "Ni": 14.3, "Ga": 16.4}}, "structure": {"cell": {"a": 9.511, "b": 7.779, "c": 5.099}, "sites": [["Y", "4c", 0, 0.1602, 0.25], ["Ni", "8e", 0.2868, 0, 0], ["Ga", "4c", 0, 0.5499, 0.25], ["Ga", "8g", 0.1836, 0.7805, 0.25]], "relaxed_in": "r²SCAN", "starting_structure": "a calculated one from the Alexandria database"}, "ground_state": {"method": "r²SCAN", "program": "our DFT code", "energy_above_hull_meV_per_atom": 25, "magnetic_order": "none"}, "notes_on_the_results": {"notes": ["The remaining notes are on the crystal's structure and ground state.", "Another structure of this formula, one from OQMD in space group P6/mmm, lies 17 meV per atom below the crystal."]}, "run_times": {"this_property": ["Our DFT code, r²SCAN single point with Bader charges (12 atoms, 480 k-points): 27 s on 16 vCPUs (Intel Xeon)."]}}